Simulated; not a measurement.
{"formula": "BiCuF6", "space_group": "C2/m", "property": "magnetic ordering temperature, exchange couplings and magnons", "method": {"name": "r²SCAN+U+rVV10 (U = 3 eV on Cu) fit to collinear orders' energies, with a classical Monte Carlo", "program": "The DFT code and UppASD 6.0.2", "known_error": "Our tests had too few crystals with such spins to give its error."}, "notes": ["The couplings are from the energies of collinear orders, with the relaxed crystal held. 20 runs were made, in cells of up to 32 atoms. The k-meshes have 24 to 48 points.", "The Curie–Weiss temperature is much rougher than an ordering temperature, and can have the wrong sign where couplings compete.", "With the same couplings, quantum spins S would have mean-field and Curie–Weiss temperatures (S + 1)/S times as large as these classical ones.", "With a U the couplings and magnons may still be too strong. Classical spins order too low, which can hide that in the temperature.", "The values leave out spin–orbit coupling.", "The remaining notes are on the crystal's structure and ground state.", "In our tests on five chlorides and bromides, the gap in r²SCAN with a U was up to 1.5 eV too narrow. We have tested no fluoride, whose gap may be several eV too narrow.", "r²SCAN+U+rVV10 can choose the wrong magnetic order, or give one to a crystal that really has none.", "Where Cu is beyond divalent, the gap and the moments can be false: r²SCAN with a U gave both to LaCuO₃, whose films are paramagnetic metals (Wang et al., arXiv:2504.07369, 2025)."], "caution": "Some of these results are doubtful; see the notes after them.", "values": {"neel_temperature_K": null}, "structure": {"cell": {"a": 5.544, "b": 7.483, "c": 4.807, "beta": 100.93}, "sites": [["Bi", "2a", 0, 0, 0], ["Cu", "2d", 0, 0.5, 0.5], ["F", "4i", 0.2143, 0, 0.648], ["F", "8j", 0.1541, 0.3328, 0.7722]], "relaxed_in": "r²SCAN+U+rVV10 (U = 3 eV on Cu)", "starting_structure": "a calculated one from the Alexandria database"}, "ground_state": {"method": "r²SCAN+U+rVV10", "program": "dft", "energy_above_hull_meV_per_atom": 75, "magnetic_order": "antiferromagnetic"}, "notes_on_the_results": {"notes": ["Without a U, this fit gave KCuF₃ five times its measured temperature, so with spins on Cu none of the figures below is given as a value.", "They are fitted to E = −Σ J e·e over pairs of unit vectors, so a positive J favours parallel spins. There are 7 couplings, out to 7.5 Å, which take in those of longer bonds. Of the couplings, 1 is too small to tell from none, and taken as none. The fit misses the energies by 0.04 meV per spin, where those energies span 22 meV per spin. The spins are Cu 2.0 μB, by the orders' net moments.", "The chief couplings in meV, each with the first atom's number of such neighbours and how their spins lie: Cu–Cu +0.22 (4 at 4.66 Å, parallel), +0.41 (2 at 4.81 Å, opposed), −0.83 (2 at 5.54 Å, parallel), −2.89 (4 at 6.30 Å, opposed), −5.25 (2 at 6.61 Å, opposed), −0.11 (4 at 7.06 Å, opposed).", "All of one atom's couplings add up to: Cu +20.9 meV. In such a sum each counts as positive where it favours this order. In the model, parallel spins lie 22 meV per spin above this order, with the structure held.", "In the model this order is stable against every small turn, so no spiral, canting or other order lies lower.", "In a classical Monte Carlo (UppASD) it orders at 52 K, against 81 K in mean field. In one direction the order has next to no stiffness, so the Monte Carlo's figure depends much on the shape of the sample that was simulated, and isn't given as a value. The Curie–Weiss temperature is −87 K for these classical spins.", "Magnons, by UppASD's linear spin-wave theory without anisotropy: their band is 23 meV wide, and long waves travel at 19 km/s in the fastest direction and 1.2 in the slowest."]}, "run_times": {"this_property": ["r²SCAN+U+rVV10 single point, 6 runs (16 atoms, spin-polarised): from 17 s to 23 s (both of those: 48 k-points) on 4 vCPUs (Intel Xeon), summing to 1.9 min.", "r²SCAN+U+rVV10 single point, 14 runs (spin-polarised): from 6 s (32 atoms, 24 k-points) to 29 s (32 atoms, 30 k-points) on 16 vCPUs, summing to 3.2 min.", "UppASD, classical Heisenberg Monte Carlo temperature scan with the model's ground state and spin waves (2 spins and 18 couplings per cell, supercells of some thousands of spins): 24 s on 16 vCPUs (AMD EPYC).", "Together these used 65 vCPU-minutes."]}}